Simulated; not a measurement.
{"formula": "RuP4", "space_group": "P2_1/c", "property": "effective masses", "method": {"name": "r²SCAN without spin–orbit coupling or phonons, as the bare bands' conductivity masses, averaged over each edge's carriers at 300 K", "program": "The DFT code and BoltzTraP2 26.3.1", "known_error": "We have no test on the edges of a gap that may lie between d levels, whose masses depend strongly on the functional."}, "notes": ["A carrier's mass is the harmonic mean over directions.", "The distance to the next band is the least at one k-point, among the states within 0.1 eV of the edge.", "Coordinates of k are in the reciprocal axes of the conventional cell."], "caution": "Some of these results are doubtful; see the notes after them.", "values": {"electron_mass_mₑ": 0.76, "electron_masses_by_direction_mₑ": {"along b": 0.5, "at 4° from a": 0.64, "at 4° from the normal to the ab plane": 2.5}, "electron_density_of_states_mass_mₑ": 3.1, "effective_density_of_conduction_states_at_300_K_per_cm3": 1.4e+20, "conduction_bottom_at": "near k = (0.27, 0.19, −0.37)", "distance_to_the_next_conduction_band_eV": 0.35, "hole_mass_mₑ": 0.59, "hole_masses_by_direction_mₑ": {"at 38° from c": 0.41, "along b": 0.66, "at 38° from the normal to the bc plane": 0.87}, "hole_density_of_states_mass_mₑ": 1.7, "effective_density_of_valence_states_at_300_K_per_cm3": 5.4e+19, "valence_top_at": "near k = (0.5, 0.46, 0)", "distance_to_the_next_valence_band_eV": 0.0}, "structure": {"cell": {"a": 4.703, "b": 4.691, "c": 7.122, "beta": 99.49}, "sites": [["Ru", "2a", 0, 0, 0], ["P", "4e", 0.2151, 0.1911, 0.7485], ["P", "4e", 0.3797, 0.6493, 0.0888]], "relaxed_in": "r²SCAN", "starting_structure": "a calculated one from the Materials Project"}, "ground_state": {"method": "r²SCAN", "program": "dft", "energy_above_hull_meV_per_atom": 17, "magnetic_order": "none"}, "notes_on_the_results": {"notes": ["The conduction band comes within 0.02 eV of its bottom at the zone-boundary point k = (0.5, 0, 0) too.", "HSE06 puts the conduction bottom at Γ, so the electrons' masses may differ from these.", "The remaining notes are on the crystal's structure and ground state.", "The crystal lies 17 meV per atom above another structure of this formula, a measured one (COD 1534314) in space group P-1.", "At its size, the gap in r²SCAN is typically 20 to 40% too narrow, by our tests, and can be under half the real one."]}, "run_times": {"this_property": ["r²SCAN single point with band energies, 5 runs (10 atoms, 160 k-points): from 6 s (bands at 108 k-points) to 8 s (bands at 320 k-points) on 16 vCPUs (AMD EPYC), summing to 34 s.", "r²SCAN single point with band energies (10 atoms, 160 k-points, bands at 1 k-point): 6 s on 4 vCPUs (AMD EPYC).", "BoltzTraP2, band interpolation and Boltzmann transport (10 atoms, 4 bands, 629 irreducible k-points): 9 s on 4 vCPUs (AMD EPYC).", "Together these used 10 vCPU-minutes."]}}